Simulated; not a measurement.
{"formula": "LiN3", "space_group": "C2/m", "property": "relaxed structure and ground state", "method": {"name": "rVV10", "program": "VASP 6.6.1", "in_general": "The crystal is relaxed with density functional theory in VASP, a plane-wave PAW code, using rVV10, a nonlocal van der Waals functional, with spin. DFT starts from a learned potential's guess (PET-MAD or PET-OMat) where that lies near the starting structure, and from the starting structure too where the guess goes far. A few collinear magnetic orders are tried wherever a moment survives, and the relaxation keeps the starting symmetry unless such an order lowers it. All this is at 0 K, for perfectly ordered crystals, without zero-point energy, spin–orbit coupling or a Hubbard U. VASP gives the energies, forces and stresses, and our own optimiser moves the atoms and the cell, with the stress corrected for the finite cutoff."}, "values": {"volume_Å3_per_atom": 10.7, "density_g_per_cm3": 1.9, "formation_energy_eV_per_atom": -0.211, "band_gap_eV": 3.58, "least_direct_gap_eV": 4.04, "magnetic_order": "none"}, "structure": {"cell": {"a": 5.531, "b": 3.292, "c": 4.865, "beta": 104.95}, "sites": [["Li", "2a", 0, 0, 0], ["N", "2d", 0, 0.5, 0.5], ["N", "4i", 0.3846, 0, 0.2588]], "relaxed_in": "rVV10", "starting_structure": "a calculated one from the Materials Project", "before_relaxation": {"space_group": "C2/m", "cell": {"a": 5.503, "b": 3.269, "c": 4.84, "beta": 104.78}, "sites": [["Li", "2a", 0, 0, 0], ["N", "2d", 0, 0.5, 0.5], ["N", "4i", 0.3846, 0, 0.2592]]}}, "notes_on_the_results": {"notes": ["Relaxed LiN₃: space group C2/m, 4 atoms in the primitive cell, 10.70 Å³ per atom, 1.90 g/cm³", "Neighbours: Li has 6 N (2 at 2.17 and 4 at 2.26 Å) [LiN₆ octahedron, angles 87 to 93°]. N1 has 2 N at 1.18 Å (180° apart). N2 has 1 N at 1.18 Å and 3 Li (1 at 2.17 and 2 at 2.26 Å). The shortest Li–Li distance is 3.22 Å.", "Formation energy: −0.211 eV per atom, from bcc Li (space group Im-3m) and N₂ molecules.", "Magnetism: no moments survive from a start with parallel spins.", "Band gap (rVV10): 3.58 eV, indirect, from the zone-boundary point k = (0, 0, 0.5) to the zone-boundary point k = (1, 0, −0.5). The least direct gap is 4.04 eV, at the zone-boundary point k = (0.5, 0.5, −0.5). Here k is in the reciprocal axes of the conventional cell."]}, "run_times": {"this_calculation": ["VASP, rVV10 single point, 2 runs (4 atoms): 15 s (108 k-points, spin-polarised, light settings) and 24 s (486 k-points) on 16 vCPUs (AMD EPYC).", "The learned potential PET-OMat, finite-difference Hessian to precondition DFT's relaxation (4 atoms): 13 s on 4 vCPUs (Intel Xeon).", "VASP, rVV10 relaxation (4 atoms, 108 k-points, 6 steps): 52 s on 16 vCPUs (Intel Xeon).", "VASP, rVV10 single point with band energies (4 atoms, 196 k-points, bands at 478 k-points): 30 s on 16 vCPUs (AMD EPYC).", "Together these used 33 vCPU-minutes."]}}